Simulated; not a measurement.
{"formula": "Sr2O(CN2)", "space_group": "R-3m", "property": "point defect", "of": {"defect": "N vacancy"}, "method": {"name": "HSE06 supercell at one k-point, with the atoms held where r²SCAN left them after a search in PBEsol, and corrected for its size", "program": "VASP 6.6.1, with our DFT code for the band gap and the permittivities, and pydefect 0.10.1 for the correction", "known_error": "Seven anion vacancies' levels were 0.5 eV from measured ones on average."}, "notes": ["Charges from +3 to −3 were calculated, in a supercell of 48 atoms whose images lie 9.9 Å apart. There, at one mean-value k-point, away from Γ, VASP relaxed 15 defect structures with PBEsol, and then, with r²SCAN, the best at each charge that the defect held. A relaxation stops, often at its first step in the second functional, once it is predicted to gain under 4 meV more in the first or 8 meV in the second, and that gain is counted. One that runs out of steps may have up to 50 meV left. The size correction (after Kumagai and Oba) uses a static permittivity of 10.6 to 11.8 by axis.", "The remaining notes are on the crystal's structure and ground state.", "The gap in r²SCAN is typically 20 to 30% too narrow, by our tests."], "caution": "Some of these results are doubtful; see the notes after them.", "structure": {"cell": {"a": 3.806, "c": 24.217}, "sites": [["Sr", "6c", 0, 0, 0.2268], ["C", "3a", 0, 0, 0], ["O", "3b", 0, 0, 0.5], ["N", "6c", 0, 0, 0.0507]], "relaxed_in": "r²SCAN", "starting_structure": "a calculated one, made by putting other elements into a structure from the Materials Project or the Crystallography Open Database and relaxing it with the learned potential PET-OMat"}, "values": {"host_band_gap_eV": 4.91, "stable_charges": [1, 0, -1], "further_charges_may_be_stable": true, "transition_levels": [{"charges": "+1/0", "above_valence_band_eV": 4.03, "below_conduction_band_eV": 0.89}, {"charges": "0/-1", "above_valence_band_eV": 4.52, "below_conduction_band_eV": 0.39}]}, "ground_state": {"method": "r²SCAN", "program": "our DFT code", "energy_above_hull_meV_per_atom": 27, "magnetic_order": "none"}, "notes_on_the_results": {"notes": ["VASP then ran HSE06 on five of the defect's structures and on the perfect cell, with the atoms held. Those are the states that were stable in r²SCAN or might become so, and the hybrid hasn't tested any other charge. The valence-band top is the perfect cell's highest level, moved by r²SCAN's step from its k-point to the true top, and the gap of 4.9 eV is HSE06's by our DFT code.", "As the Fermi level rises through the gap, the defect's charge goes from +1 to 0, then −1. (+1/0) lies 4.03 eV above the valence-band top and 0.89 eV below the conduction-band bottom. (0/−1) lies 4.52 eV above the valence-band top and 0.39 eV below the conduction-band bottom.", "Counting from the valence-band top, the study from r²SCAN's energies, in the same gap, has (+1/0) at 3.86 eV; (0/−1) at 4.41 eV; (−1/−3) at 4.88 eV.", "At a charge of +1, its nearest C (at first 1.23 Å away) moves about 0.4 Å inwards. At a charge of 0, with one unpaired electron and 82% of the atoms' spin on one N, one C and three Sr, its nearest C (at first 1.23 Å away) moves about 0.15 Å inwards. At a charge of −1, its nearest C (at first 1.23 Å away) moves about 0.2 Å inwards.", "At a charge of −2, HSE06 leaves a force of 0.8 eV/Å, net of any in the perfect cell, on an atom of a localised state that misses being stable by 0.22 eV, so that state might gain up to some tenths of an eV by relaxing.", "The study in r²SCAN has these doubts, which the hybrid hasn't tested. With the Fermi level at the valence-band top, O on N's site and a distant vacancy of O together cost 1.7 eV less, so there this vacancy may turn into such a pair.", "HSE06 often makes so wide a gap too narrow, by a few tenths of an eV or, in the widest, by over 2 eV, so levels may lie further from one edge or both than is given, and one just inside the true gap may be missed."]}, "run_times": {"this_property": ["Our DFT code, r²SCAN single point (6 atoms, 100 k-points): 4 s on 4 vCPUs (AMD EPYC).", "Our DFT code, HSE06 single point with band energies (6 atoms, 50 k-points, bands at 2 k-points): 16 s on 16 vCPUs (AMD EPYC).", "Our DFT code, r²SCAN single point with band energies (6 atoms, 256 k-points, bands at 4 k-points): 6 s on 4 vCPUs (AMD EPYC).", "Our DFT code, r²SCAN DFPT Γ-point phonons, permittivity and Born charges with their ground state (6 atoms, 100 k-points, further k-points of its own for the field's response): 22 s on 4 vCPUs (AMD EPYC).", "pydefect, finite-size charge corrections, 22 runs: 2 to 3 s each on 4 vCPUs, summing to 45 s.", "Its runs, timed or not, include those on the perfect crystal, and the semilocal search for the defect's structures."]}}